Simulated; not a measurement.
{"formula": "Ga2TeS4", "space_group": "I4/m", "property": "point defect", "of": {"defect": "Te vacancy"}, "method": {"name": "HSE06 supercell at one k-point, with the atoms held where r²SCAN+rVV10 left them after a search in PBEsol, and corrected for its size", "program": "VASP 6.6.1, with our DFT code for the band gap and the permittivities, and pydefect 0.10.1 for the correction", "known_error": "Seven anion vacancies' levels were 0.5 eV from measured ones on average."}, "notes": ["Charges from +2 to −2 were calculated, in a supercell of 56 atoms whose images lie 11.9 Å apart. There, at one mean-value k-point, away from Γ, VASP relaxed 16 defect structures with PBEsol, and then, with r²SCAN+rVV10, the best at each charge that the defect held. A relaxation stops, often at its first step in the second functional, once it is predicted to gain under 4 meV more in the first or 8 meV in the second, and that gain is counted. One that runs out of steps may have up to 50 meV left. The size correction (after Kumagai and Oba) uses a static permittivity of 8 to 21 by axis.", "Only the nearest neighbours are listed, so longer bonds may be left out.", "The remaining notes are on the crystal's structure and ground state.", "The gap in r²SCAN+rVV10 is typically 20 to 30% too narrow, by our tests."], "caution": "Some of these results are doubtful; see the notes after them.", "structure": {"cell": {"a": 7.246, "c": 6.138}, "sites": [["Ga", "4d", 0, 0.5, 0.25], ["Te", "2a", 0, 0, 0], ["S", "8h", 0.1662, 0.333, 0]], "relaxed_in": "r²SCAN+rVV10", "starting_structure": "a calculated one from the Alexandria database"}, "values": {"host_band_gap_eV": 2.59, "stable_charges": null, "transition_levels": [{"charges": "0/-2", "above_valence_band_eV": null, "below_conduction_band_eV": null}]}, "ground_state": {"method": "r²SCAN+rVV10", "program": "our DFT code", "energy_above_hull_meV_per_atom": 8, "magnetic_order": "none"}, "notes_on_the_results": {"notes": ["VASP then ran HSE06 on two of the defect's structures and on the perfect cell, with the atoms held. Those are the states that were stable in r²SCAN or might become so, and the hybrid hasn't tested any other charge. The valence-band top is the perfect cell's highest level, moved by r²SCAN's step from its k-point to the true top, and the gap of 2.6 eV is HSE06's by our DFT code. These values leave out spin–orbit coupling, which hardly changes the ground state's gap.", "As the Fermi level rises through the gap, the defect's charge seems to go from 0 to −2. (0/−2) isn't settled: at a charge of −1, its hole might trap itself in so polar a crystal, and no distortion that would trap it was calculated. Whatever that state's energy, the charges 0 and −2 cross 0.56 eV above the valence-band top and 2.03 eV below the conduction-band bottom. The charge of 0 may not be stable at all, since the state at a charge of −1 may lie lower. No positive state was found to be stable in the gap.", "Counting from the valence-band top, the study from r²SCAN+rVV10's energies, in the same gap, has (0/−2) unsettled at 0.39 eV.", "At a charge of 0, one S atom nearby moves 1.6 Å towards the site, and then has 1 S at 2.13 Å and 2 Ga at 2.46 Å. At a charge of −2, its 4 nearest S (at first 2.70 Å away) move by under 0.05 Å on average.", "HSE06 often makes so wide a gap too narrow, by a few tenths of an eV or, in the widest, by over 2 eV, so levels may lie further from one edge or both than is given, and one just inside the true gap may be missed."]}, "run_times": {"this_property": ["Our DFT code, r²SCAN single point, 2 runs (7 atoms): 8 s (4×4×4 k-mesh) and 10 s (256 k-points) on 4 vCPUs (AMD EPYC).", "Our DFT code, r²SCAN single point with band energies, 4 runs (7 atoms, 4×4×4 k-mesh): from 7 s (bands at 36 k-points) to 12 s (bands at 79 k-points) on 4 vCPUs (AMD EPYC), summing to 35 s.", "Our DFT code, HSE06 single point with band energies (7 atoms, 4×4×4 k-mesh, bands at 4 k-points): 46 s on 16 vCPUs (AMD EPYC).", "Our DFT code, r²SCAN single point with band energies (7 atoms, 108 k-points, bands at 4 k-points): 7 s on 4 vCPUs (AMD EPYC).", "Our DFT code, r²SCAN DFPT Γ-point phonons, permittivity and Born charges with their ground state (7 atoms, 96 k-points, further k-points of its own for the field's response): 15 s on 16 vCPUs (AMD EPYC).", "pydefect, finite-size charge corrections, 17 runs: 2 to 4 s each on 4 vCPUs (AMD EPYC), summing to 40 s.", "Its runs, timed or not, include those on the perfect crystal, and the semilocal search for the defect's structures."]}}